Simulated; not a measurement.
{"formula": "Na3Mn2InS6", "space_group": "P-1", "property": "altermagnetism and spin splitting", "method": {"name": "r²SCAN", "program": "dft", "known_error": "Its classing of a given order agreed with a second analysis for all 137 antiferromagnets in our tests, so it is as sure as the calculated order and structure."}, "notes": ["The remaining notes are on the crystal's structure and ground state.", "r²SCAN can choose the wrong magnetic order, or give one to a crystal that really has none."], "caution": "The crystal's structure or ground state is in some doubt; see the notes after the results.", "values": {"is_altermagnet": false, "largest_spin_moment_within_a_sphere_μB": 3.69}, "structure": {"cell": {"a": 6.311, "b": 6.321, "c": 6.836, "alpha": 81.3, "beta": 72.72, "gamma": 64.36}, "sites": [["Na", "1a", 0, 0, 0], ["Na", "2i", 0.3359, 0.3279, 0.0069], ["Mn", "2i", 0.1693, 0.6635, 0.4979], ["In", "1f", 0.5, 0, 0.5], ["S", "2i", 0.0717, 0.3611, 0.7016], ["S", "2i", 0.2483, 0.9688, 0.2827], ["S", "2i", 0.3962, 0.673, 0.7166]], "relaxed_in": "r²SCAN", "starting_structure": "a calculated one from the Alexandria database"}, "ground_state": {"method": "r²SCAN", "program": "dft", "energy_above_hull_meV_per_atom": 27, "magnetic_order": "antiferromagnetic"}, "notes_on_the_results": {"notes": ["In the calculated order, spins are opposed in all of the Mn–Mn pairs at 3.55 Å and in all at 3.78 Å. The real crystal's pattern can be another.", "It isn't an altermagnet, since an inversion takes one spin's atoms to the other's, which makes the two spins' bands the same at every k-point. None of the orders that were searched is one.", "The remaining notes are on the crystal's structure and ground state.", "The crystal's relaxation began in space group C2/m with 12 atoms in the primitive cell, and didn't keep that symmetry.", "Against the structure on which the magnetic orders were first compared, the lowest one's relaxation strains the crystal by up to 4.9% and shifts atoms by up to 0.18 Å.", "Without a U, the gap in r²SCAN of a compound with moments on an open d shell can be several times too narrow."]}}